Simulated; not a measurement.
{"film": "amorphous In–Ga–Zn oxide (In:Ga:Zn = 1:1:2)", "defect": "one H in an oxygen vacancy", "series": "Single H atoms in oxygen vacancies in amorphous In–Ga–Zn oxide (In:Ga:Zn = 1:1:2), from site to site", "method": "Plane-wave PAW DFT in our DFT code, at the one k-point (¼, ¼, ¼) and at the film's own fixed lattice. r²SCAN found the structures, with the middle of a smooth cutoff at 330 eV in the searches and then at 540 eV. HSE06, DD-PBE0 and HISS are single points at those structures, at 510 eV. DD-PBE0 has 1/ε∞ = 0.28 of exact exchange, by the film's calculated ε∞, and HISS is a double range-separated hybrid. An even number of electrons was relaxed without spin, and then tested for a lower magnetic state in r²SCAN, but in the hybrids only at saddles with a narrow gap. \"HSE06, relaxed\" is no single point, but has each structure converged again in HSE06. At each charge DFT relaxed starting structures about the site, and for a full shell that stayed there a learned potential proposed more. The lowest form at the site was taken, which needn't be the lowest in the cell. Where hops were searched, it then settled, step by step, into any lower minimum that it reaches with its electrons kept, either over less than 0.2 eV or, if that minimum is no hop away, by a way no higher than its lowest hop. Values are for the settled form unless they say otherwise. Only forms with the H on metal were searched, and a hydroxyl beside trapped electrons may lie lower. Further electrons count as the defect's if a metal within 4.2 Å of the H has a good share of them, so their trap may be a new bond beside it. Some starts at −1 moved metals or an O by 1 to 3 Å to make room for one, and how fast such a form arises is unknown. The learned potential followed up only the first round of those starts, and only where that gave a new or lower form. A formation energy has the Fermi level at the conduction edge, counts O from ½O₂ and H from ½H₂ at rest, and has Kumagai and Oba's correction for a charge's images. A level (q/q′) is the Fermi level at which those charges tie. Levels are counted from the same method's conduction edge in the perfect cell, with its atoms at rest, so a negative one is in the gap and a positive one in the band. That edge is at Γ, from a 2×2×2 mesh. Electrons that spread over more than a quarter of the atoms are the band's, and give no value. Atoms' shares and charges, lengths and harmonic wavenumbers are r²SCAN's. A free energy adds the ideal gas and three modes for each atom that comes or goes, and no other change in the film's vibrations or edges. To see whether the glass itself had relaxed, each full shell's form was undone, with any missing O put back in the best of up to 25 holes. A form one hop away wasn't, and may include such a gain. It's the end of one of the lowest few hops, and others may end lower. In, Ga and Zn count as bonded to O within 2.65, 2.35 and 2.5 Å, and to H within 2.45, 2.2 and 2.25. A bond to O is broken or made if it passes that by 0.15 Å on both sides. Coordinates are in Å from the O, the vacant site, the H or the middle of two H.", "film's_making": "The film is modelled by 8 cubic, periodic and stoichiometric cells of 162 atoms, with no surface and no hydrogen of their own. A learned potential cooled each from a melt, at 30 K/ps from 1,900 to 700 K, at no pressure. Most compositions were cooled more slowly, but those like this one then tend to crystallise. r²SCAN relaxed the cells to zero pressure, though a cube keeps a shear stress of about 1 GPa, and aged them: it put a vacancy (neutral, and +2) or a proton at each O, or a hydride beside each metal atom, relaxed, undid that and relaxed again, and kept any form that was over 0.04 eV lower with no O–O or metal–metal bond. A wider search can still find lower ones. A sputtered or ALD film isn't made so, and its structure may differ.", "known_errors": "At 34 sites r²SCAN's search was repeated with twice the effort and another seed. Of their 60 forms, 49 kept their energy within 0.05 eV. Seven came out lower, by up to 0.4 eV (about 30% of r²SCAN's gap), and four higher, by up to 0.75. Forms in five compositions were relaxed again in cells eight times as large, in r²SCAN at the lower cutoff and with no new search. Some bare vacancies then gave their electrons to the band, and fell by 0.4 to 1.5 eV (30% of r²SCAN's gap or more), so the small cell can hold forms that a film wouldn't. They were all three neutral ones whose filled level lay within 0.3 eV of the conduction edge, three of 13 from there to 0.7, and seven of nine at +1 within 0.6, but none of 13 deeper forms. With electrons kept at the defect, 39 levels moved by 0.05 eV (root mean square; 4% of that gap), and 81 formation energies by 0.06, but 20 others, in which more than five atoms move over 0.5 Å, by 0.18 (15%). At the same structures, 16 r²SCAN levels differed in VASP by 0.04 eV, and 40 formation energies by 0.07 (root mean squares; 3 and 5% of the gap). From each method's conduction edge, 29 levels lay on average 0.57 eV higher in r²SCAN than in the RPA with G₀W₀'s edge, and 0.40 higher in HSE06 (19 and 14% of G₀W₀'s gap). DD-PBE0's and HISS's differed from the RPA's by 2 and 5% of it (root mean squares), though their gaps are 17% wider. Those tests were made before starts that rearrange the film were added at −1. With about twice the starts, that form's energy then stayed within 0.05 eV at 11 of 16 sites, fell at two, by up to 0.7 eV (about half of r²SCAN's gap), and rose at three, by up to 0.5. In cells eight times as large, 20 forms with two electrons trapped beside one H were relaxed again too. Five of the nine whose filled level lay over r²SCAN's conduction edge or within 0.3 eV of it gave them to the band, but none of 11 deeper ones. With their electrons kept, their levels moved by 0.05 eV (root mean square; 3% of r²SCAN's gap). ", "lab_check": "We found no measured thermodynamic level or formation energy of this defect in an amorphous film, so those and their trends with composition are unchecked. In crystalline ZnO, r²SCAN makes H on an O site a shallow donor, as is observed. Five of hydrogen's harmonic wavenumbers in crystalline ZnO and In₂O₃ were 5.3% from measured ones in r²SCAN (root mean square, with the stretches' anharmonicity taken out), which just misses our bar of 5%. This defect's two were 8% low and 5% high. HSE06's gap of amorphous InGaZnO₄ is 21% under measured ones, and DD-PBE0's and HISS's are 8 to 9% over.", "cell": {"atoms": "In18 Ga18 Zn36 O90", "side_Å": 12.81, "film's_density_g/cm³": 5.67}, "site": "cell 1, site 132 (Ga2Zn), an O that was chosen at random, apart from its cell's others", "that_O_in_the_perfect_film": {"its_metals_(and_how_many_O_each_has)": "Ga at 1.79 Å (4 O), Ga at 1.85 Å (5 O), Zn at 1.94 Å (4 O)", "Bader_charge_e": -1.33, "electron's_potential_energy_over_the_mean_at_O_eV": -0.1, "atoms_within_3.5_Å_xyz": "O 0.00 0.00 0.00; Ga 0.20 1.73 -0.44; Ga 1.28 -1.32 -0.20; Zn -1.74 -0.74 0.47; O -0.05 -2.65 -0.21; O -1.60 0.01 2.28; O 1.62 -1.49 1.71; O 1.84 1.85 -1.32; O 1.43 -1.45 -2.20; O 0.15 2.84 0.99; O -2.92 0.42 -0.68; In 0.48 -0.37 2.99; O 3.06 -0.52 -0.35; O -0.93 2.48 -1.72; Zn -2.38 -0.08 -2.37; Zn 2.59 0.18 -2.16"}, "cell's_gap_eV": {"r²SCAN": 1.35, "HSE06": 2.51, "DD-PBE0": 3.5, "HISS": 3.42, "HSE06, relaxed": 2.56}, "calculated_static_permittivity_in_the_correction": 11.5, "charges": [{"charge": "+1", "starting_structures": "28", "hydrogen_is": "H on metal", "hydrogen": [{"nearest_O_Å": 2.472, "its_metals": "Ga at 1.60 Å (3 O), Ga at 1.82 Å (4 O), Zn at 2.24 Å (4 O)", "Bader_charge_e": -0.48}], "from_the_chosen_site_Å": 0.21, "film's_change": {"furthest_move": "O by 0.39 Å"}, "atoms_within_3.5_Å_xyz": "H 0.00 0.00 0.00; Ga 0.08 1.57 -0.34; Ga 1.16 -1.39 -0.09; Zn -1.87 -1.08 0.58; O -0.45 -2.43 -0.03; O 1.71 1.76 -1.22; O 1.42 -1.52 1.79; O -1.63 -0.10 2.24; O 1.21 -1.52 -2.04; O 0.07 2.63 1.11; O 2.90 -0.58 -0.25; O -2.94 0.21 -0.54; O -1.06 2.31 -1.59; Zn 2.44 0.10 -2.09; In 0.39 -0.41 3.21; Zn -2.55 -0.25 -2.29", "H's_wavenumbers_cm⁻¹": [1846, 898, 589], "formation_energy_eV": {"r²SCAN": 3.33, "HSE06": 3.48, "DD-PBE0": 3.95, "HISS": 4.2, "HSE06, relaxed": 3.52}, "of_which_the_images'_correction_in_r²SCAN_eV": 0.14, "a_lower_form_one_hop_away": {"hop": "from H on metal to a hydroxyl", "barrier_in_r²SCAN_eV": 1.43, "formation_energy_eV": {"r²SCAN": 3.24, "HSE06": 3.31, "DD-PBE0": 3.8, "HISS": 4.16}}, "to_add_for_a_free_energy_eV": {"for its O, against 0.2 bar of O₂": {"100 °C": -0.4}, "for its H, against 0.05 bar of H₂": {"100 °C": 0.32}, "note": "Those two gases can't be in equilibrium together. In H₂, water sets a far lower potential for O, which wasn't calculated."}}, {"charge": "0", "starting_structures": "10, of which 8 gave electrons to the conduction band", "hydrogen_is": "H on metal", "hydrogen": [{"nearest_O_Å": 2.412, "its_metals": "Ga at 1.55 Å (3 O), Zn at 2.01 Å (4 O)", "Bader_charge_e": -0.37}], "trapped_electrons": {"of_the_highest_filled_level": "Ga with 3 O has 39% (and gains 0.60 e)"}, "from_the_chosen_site_Å": 0.14, "film's_change": {"furthest_move": "Ga by 3.04 Å", "move_over_0.5_Å": "1 Ga, 5 O, 1 In and 1 Zn", "bonds_broken": "1 In–O, 2 Ga–O and 1 Zn–O", "bonds_made": "1 In–O, 1 Ga–O and 2 Zn–O"}, "trapped_electrons'_Kohn–Sham_level_eV": {"r²SCAN": -0.35, "HSE06": -0.88, "DD-PBE0": -1.77, "HISS": -1.44, "HSE06, relaxed": -0.93}, "formation_energy_eV": {"r²SCAN": 5.12, "HSE06": 5.11, "DD-PBE0": 5.2, "HISS": 5.62, "HSE06, relaxed": 5.11}}, {"charge": "−1", "starting_structures": "69, of which 40 gave electrons to the conduction band and 3 went to another place or bonding", "hydrogen_is": "H on metal", "hydrogen": [{"nearest_O_Å": 2.441, "its_metals": "Zn at 1.64 Å (3 O), Zn at 1.78 Å (4 O)", "Bader_charge_e": -0.44}], "trapped_electrons": {"of_the_highest_filled_level": "Ga with 3 O has 9% (and gains 0.63 e), Ga with 3 O has 8% (and gains 0.63 e), Zn with 3 O has 7% (and gains 0.20 e)", "closest_of_those_metals": "Ga–Ga at 2.48 Å, against 3.25 in the perfect film"}, "from_the_chosen_site_Å": 2.14, "film's_change": {"furthest_move": "O by 0.72 Å", "move_over_0.5_Å": "2 O and 1 Zn", "bonds_broken": "1 Ga–O", "bonds_made": "2 Zn–O"}, "atoms_within_3.5_Å_xyz": "H 0.00 0.00 0.00; Zn -0.52 0.41 1.50; Zn -0.69 1.25 -1.06; O 1.47 -1.70 0.95; Ga 2.28 -0.05 0.95; O -1.82 1.64 0.61; O -0.06 0.24 -2.60; O -1.06 -2.37 -1.00; O -2.08 -0.90 1.72; Ga 1.73 2.37 0.79; Ga -2.39 -1.92 0.15; O 2.93 -0.31 -0.90; O 0.43 3.05 -0.48; In 0.99 -2.94 -0.64; Zn 1.82 -0.23 -2.67; Zn -0.78 -1.67 -2.80; O -0.10 1.09 3.27", "H's_wavenumbers_cm⁻¹": [1469, 1167, 616], "trapped_electrons'_Kohn–Sham_level_eV": {"r²SCAN": -0.31, "HSE06": -1.09, "DD-PBE0": -2.01, "HISS": -1.74, "HSE06, relaxed": -1.14}, "formation_energy_eV": {"r²SCAN": 5.15, "HSE06": 4.83, "DD-PBE0": 4.5, "HISS": 5.05, "HSE06, relaxed": 4.79}, "of_which_the_images'_correction_in_r²SCAN_eV": 0.11, "to_add_for_a_free_energy_eV": {"for its O, against 0.2 bar of O₂": {"100 °C": -0.4}, "for its H, against 0.05 bar of H₂": {"100 °C": 0.32}, "note": "Those two gases can't be in equilibrium together. In H₂, water sets a far lower potential for O, which wasn't calculated."}}], "level_(+1/−1)_from_the_conduction_edge_eV": {"r²SCAN": 0.91, "HSE06": 0.68, "DD-PBE0": 0.28, "HISS": 0.42, "HSE06, relaxed": 0.63}, "that_level_with_the_lower_forms_one_hop_away_eV": {"r²SCAN": 0.95, "HSE06": 0.76, "DD-PBE0": 0.35, "HISS": 0.45}, "stable_charge_at_the_conduction_edge,_before_any_hop": {"r²SCAN": "+1", "HSE06": "+1", "DD-PBE0": "+1", "HISS": "+1", "HSE06, relaxed": "+1"}, "those_methods_agree_on_it": true, "formation_energy_of_this_site's_vacancy_with_no_H,_before_any_settling_elsewhere,_by_charge_eV": {"+2": {"r²SCAN": 3.03, "HSE06": 3.35, "DD-PBE0": 4.29, "HISS": 4.65}, "0": {"r²SCAN": 3.34, "HSE06": 3.24, "DD-PBE0": 3.34, "HISS": 3.87, "HSE06, relaxed": 3.23}}, "energy_of_filling_it_from_H₂,_for_each_H,_with_electrons_at_the_conduction_edge_eV": {"from charge 0 to +1": {"r²SCAN": -0.01, "HSE06": 0.24, "DD-PBE0": 0.61, "HISS": 0.33, "HSE06, relaxed": 0.29}, "from charge +2 to +1": {"r²SCAN": 0.3, "HSE06": 0.12, "DD-PBE0": -0.34, "HISS": -0.45}}, "notes": ["At charge 0, in r²SCAN, the highest filled level lies over the conduction edge or within 0.6 eV of it, so in a larger cell the band may take its electrons.", "At charge −1, a start in which the vacancy or its H went to another place or bonding lay 0.2 eV lower in the search."], "note_on_the_runs": "A run of rough relaxations has up to four, with the time of all and the steps of the longest.", "run_times": ["rough r²SCAN relaxations of a search, in our DFT code, 13 runs (162 atoms): 69 to 386 s each on 8 vCPUs (AMD EPYC).", "relaxations with a learned potential, and not DFT, 2 runs (162 atoms): 5 to 7 s each on one shared H100.", "rough r²SCAN relaxations of a search, in our DFT code, 33 runs (162 atoms): 133 to 2,243 s each on 4 vCPUs (AMD EPYC, Intel Xeon).", "r²SCAN relaxation and single point, in our DFT code, 4 runs (162 atoms): 152 to 315 s each on 8 vCPUs (AMD EPYC, Intel Xeon).", "single points in HSE06, DD-PBE0, HISS, with the search for lower states, in our DFT code, 2 runs (162 atoms): 40 to 48 s each on one H200.", "HSE06 relaxation and single point, in our DFT code, 2 runs (162 atoms): 21 s each on one H200.", "r²SCAN force constants by finite differences, in our DFT code, 3 runs (162 atoms): 176 to 236 s each on 8 vCPUs (AMD EPYC).", "single points in HSE06, DD-PBE0, HISS, with the search for lower states, in our DFT code, 2 runs (162 atoms): 50 to 82 s each on one H100.", "HSE06 relaxation and single point, in our DFT code, 2 runs (162 atoms): 24 to 45 s each on one H100.", "the molecule O₂ in each method, in our DFT code (2 atoms): 54 s on one H200.", "the molecule H₂ in each method, in our DFT code (2 atoms): 43 s on one H200.", "rough r²SCAN relaxations of a search, in our DFT code (162 atoms): 8 s on one H200.", "r²SCAN relaxation and single point, in our DFT code (162 atoms): 14 s on one H200.", "single points in r²SCAN, HSE06, DD-PBE0, HISS, with the search for lower states, in our DFT code (162 atoms): 114 s on one H200.", "single points in HSE06, with the search for lower states, in our DFT code (162 atoms): 39 s on one H200."]}